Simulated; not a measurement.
{"formula": "Li2BaZrS4", "space_group": "I-42m", "property": "effective masses", "method": {"name": "r²SCAN without spin–orbit coupling or phonons, as the bare bands' conductivity masses, averaged over each edge's carriers at 300 K", "program": "The DFT code and BoltzTraP2 26.3.1", "known_error": "In our tests against HSE06 with spin–orbit coupling, r²SCAN's mean masses were 8% off for the electrons of 12 semiconductors and 13% off for the holes of nine, which were mostly too light."}, "notes": ["A carrier's mass is the harmonic mean over directions.", "The distance to the next band is the least at one k-point, among the states within 0.1 eV of the edge.", "Coordinates of k are in the reciprocal axes of the conventional cell.", "The remaining notes are on the crystal's structure and ground state.", "The gap in r²SCAN is typically 20 to 30% too narrow, by our tests."], "values": {"electron_mass_mₑ": 1.1, "electron_masses_by_direction_mₑ": {"in the ab plane": 1.2, "along c": 0.91}, "electron_density_of_states_mass_mₑ": 2.5, "effective_density_of_conduction_states_at_300_K_per_cm3": 1e+20, "conduction_bottom_at": "near k = (0.67, 0, 0)", "distance_to_the_next_conduction_band_eV": 0.16, "hole_mass_mₑ": 1.3, "hole_masses_by_direction_mₑ": {"in the ab plane": 1.4, "along c": 1.0}, "hole_density_of_states_mass_mₑ": 1.2, "effective_density_of_valence_states_at_300_K_per_cm3": 3.3e+19, "valence_top_at": "zone-boundary point k = (0, 0, 1)", "distance_to_the_next_valence_band_eV": 0.31}, "structure": {"cell": {"a": 6.81, "c": 8.341}, "sites": [["Li", "4d", 0, 0.5, 0.25], ["Ba", "2a", 0, 0, 0], ["Zr", "2b", 0, 0, 0.5], ["S", "8i", 0.2032, 0.2032, 0.3305]], "relaxed_in": "r²SCAN", "starting_structure": "a calculated one from the Alexandria database"}, "ground_state": {"method": "r²SCAN", "program": "dft", "energy_above_hull_meV_per_atom": 66, "magnetic_order": "none"}, "run_times": {"this_property": ["r²SCAN single point with band energies, 2 runs (8 atoms, 75 k-points): 9 s (bands at 1 k-point) and 11 s (bands at 40 k-points) on 4 vCPUs (Intel Xeon).", "r²SCAN single point with band energies, 4 runs (8 atoms, 75 k-points): from 6 s to 26 s (both of those: bands at 320 k-points) on 16 vCPUs, summing to 55 s.", "BoltzTraP2, band interpolation and Boltzmann transport (8 atoms, 5 bands, 402 irreducible k-points): 8 s on 4 vCPUs (AMD EPYC).", "Together these used 17 vCPU-minutes."]}}